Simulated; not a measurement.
{"formula": "Y4SnN3", "space_group": "P6_3/mmc", "property": "Mössbauer parameters", "of": {"nucleus": "119Sn"}, "method": {"name": "r²SCAN", "program": "dft", "known_error": "In our tests its isomer shifts missed 27 measured ones by 0.12 mm/s on average, and its splittings were typically a quarter off, and too large for tin(II)."}, "notes": ["The parameters are for atoms at rest. Velocities are for the γ ray of 23.87 keV. The splitting has the sign of eQVzz, for the excited level's tabulated quadrupole moment Q of −132 mb (Stone, IAEA, INDC(NDS)-0833, 2021).", "The isomer shift is against CaSnO₃ or SnO₂, from the density at the nucleus by a straight line that is fitted to the measured shifts of 27 sites. How well it ranks similar crystals hasn't been tested.", "Spin–orbit coupling is left out, which can move the gradients at and beside Sn. In our tests it moved some heavy elements' by next to nothing, and Bi's in Bi₂Se₃ by over half."], "structure": {"cell": {"a": 3.506, "c": 26.522}, "sites": [["Y", "4e", 0, 0, 0.1547], ["Y", "4f", "1/3", "2/3", 0.0514], ["Sn", "2c", "1/3", "2/3", 0.25], ["N", "2a", 0, 0, 0], ["N", "4f", "1/3", "2/3", 0.6086]], "relaxed_in": "r²SCAN", "starting_structure": "a calculated one from the Open Quantum Materials Database"}, "values": {"sites": {"Sn": {"isomer_shift_mm_per_s": 2.18, "quadrupole_splitting_mm_per_s": 2.9, "Vzz_1e21_V_per_m2": -35.0, "asymmetry": 0, "Vzz_axis": "along c"}}}, "ground_state": {"method": "r²SCAN", "program": "dft", "energy_above_hull_meV_per_atom": 35, "magnetic_order": "none"}, "notes_on_the_results": {"notes": ["By Löwdin's projections, Sn's valence shell holds 1.46 s and 2.90 p electrons, of which the p orbital along the axis of Vzz holds 1.27 electrons, and the two across it 0.82 each on average. These counts move charge from anions to cations, so they compare only between sites with like neighbours, and to about 0.03 electron. In our tests such counts followed large changes of a gradient, but not always those of about 10%. In a few test crystals an s electron was worth about +3.6 mm/s of shift, and a p electron −0.4."]}, "run_times": {"this_property": ["r²SCAN single point with electric field gradients (16 atoms, 972 k-points): 12 s on 16 vCPUs (AMD EPYC).", "r²SCAN single point with electric field gradients (16 atoms, 392 k-points): 22 s on 4 vCPUs (AMD EPYC).", "r²SCAN single point (16 atoms, 392 k-points): 31 s on 4 vCPUs (AMD EPYC).", "Together these used 6.7 vCPU-minutes."]}}